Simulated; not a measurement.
{"formula": "Pt2MnAl", "space_group": "P4/mmm", "property": "Bader charges", "method": {"name": "r²SCAN, with Bader's analysis of the density", "program": "our DFT code", "known_error": "In our tests on over 100 crystals, our DFT code's and VASP's mean charges of an element differed by 0.01 e in the median, and by about 0.3 e at most, in perchlorates, where our DFT code's match a calculation with all the electrons."}, "notes": ["A Bader charge is not an oxidation state: in a salt it's usually smaller, and in an alloy it also counts how the atoms share the space.", "Our own script averages the atoms' charges, and gives any maximum of the density on a bond between two like atoms of a non-metal or metalloid to those atoms.", "Electrons between the atoms, as in an electride, count as an atom's unless the density has a maximum there.", "The values leave out spin–orbit coupling.", "The remaining notes are on the crystal's structure and ground state.", "r²SCAN can give a metal moments that are too large, or that the real one lacks, and can choose the wrong order."], "structure": {"cell": {"a": 4.019, "c": 3.591}, "sites": [["Pt", "2e", 0, 0.5, 0.5], ["Mn", "1a", 0, 0, 0], ["Al", "1c", 0.5, 0.5, 0]], "relaxed_in": "r²SCAN", "starting_structure": "a calculated one from the Open Quantum Materials Database"}, "values": {"mean_charges_e": {"Pt": -1.49, "Mn": 0.95, "Al": 2.03}, "mean_basin_volumes_Å3": {"Pt": 21.2, "Mn": 9.9, "Al": 5.7}}, "ground_state": {"method": "r²SCAN", "program": "our DFT code", "energy_above_hull_meV_per_atom": 20, "magnetic_order": "antiferromagnetic"}, "run_times": {"this_property": ["Our DFT code, r²SCAN single point with Bader charges (8 atoms, 720 k-points, spin-polarised): 1.7 min on 4 vCPUs (Intel Xeon)."]}}